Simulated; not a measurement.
{"defect": "a regular Si atom, as a place where a carrier may trap itself", "place": "4.4 Å into the amorphous SiO₂ from interface 1, Si(110) under SiO₂", "stack": "SiO₂ on Si(110)", "series": ["regular sites of one stack as traps, in a stack of SiO₂ on Si(110)"], "model": "The clean cell has 231 atoms and is 10.9 × 11.5 Å in the plane. It repeats 19 Å of Si and 12 Å of amorphous SiO₂, with no vacuum. In the plane the Si has r²SCAN's lattice constant (a = 5.444 Å). The film is one small, fully bonded network of about 2.3 g/cm³, which stands in for the glass. The channel's atoms with one, two and three bonds to O number 10, 1 and 0 at interface 1, and 10, 0 and 0 at interface 2. The cell is one of 48 networks that were annealed by switching bonds under a model of springs, with six H atoms on chosen sorts of site. The learned potential PET-MAD relaxed the lowest, and r²SCAN chose among eight for a low energy, a clean gap, a small field in the channel and a usual density. The cell was aged until 47 anneals and pushes with PET-MAD proposed nothing that r²SCAN put 0.01 eV lower. r²SCAN then relaxed its atoms and its period. A real interface has many local structures, and this is only one.", "method": "Plane-wave PAW DFT in our DFT code, with waves that fade out about a cutoff of 510 eV and end at 561, the one k-point (¼, ¼, ¼) and 0.01 eV of Gaussian smearing. The meta-GGA r²SCAN and the screened hybrid HSE06 each relaxed all the atoms, at a fixed lattice. The learned potential PET-MAD, which knows no charge, relaxed 40 starts near this site and proposed 10 forms. Rough neutral single points, and then the relaxed states' orbitals, suggested which charges could be stable with the Fermi level between about -1.6 and 2.7 eV on HSE06's scale below. No charge past ±4 was tried, nor past ±2 in a cell that differs from the clean one only by an O atom or an added H. r²SCAN relaxed the likeliest forms, and some that were built by rule, with the charge 0 or −1. In each charge that it held, it also relaxed any new form among the lowest two that another learned potential found from those forms and 32 or more distortions. That search had two rounds, whose starts and forms are counted together, repeats included. The second had more and other distortions, and handed up to twice as many forms to r²SCAN. HSE06 relaxed the lowest of them and further starts, with the charge 0 or −1. Each charge's lowest state was then solved again, in every functional, with a free spin and a search for lower electronic states. A charge counts only if it stays at the defect. Its periodic images are removed by this study's own solution of Komsa and Pasquarello's model, with a Gaussian charge and a fitted dipole between layers of calculated permittivity, lined up at the far atoms. As a check, HSE06 relaxed each state again in a cell of twice the area, without that search. A layer's band edges are calculated apart, in the same functional on a k-mesh, and lined up by the potential at its inner atoms. They are the bulk material's, and lack a thin layer's confinement, though a monolayer's are those of the lone sheet. A crystal's have r²SCAN's shift from spin–orbit coupling, which nothing else has, and a glass's lie in the tails of its bands. No energy has vibrations or temperature.", "known_errors": "Against 10 measured levels of dangling bonds at Si and SiC under SiO₂, HSE06 was 0.58 eV off on average (28% of the gap). That failed our check, as it did no better between like cases than predicting no change. On Si its +1/0 levels were on average 0.31 eV too low (28%), and its 0/−1 levels 0.13 eV too high (12%). On SiC those of a C adatom over a second-layer C, which may not be the measured centre, were 2.01 eV too high (62%). Against 46 measured levels of main-group defects in bulk crystals, placed in the middle of such stacks' channels, HSE06 gave a value for 43, and was 0.13 eV off on average (7% of the gap). That missed our marks, but beat predicting no change between like cases. Against 24 measured levels of transition metals placed likewise, HSE06 was 0.18 eV off on average (13% of the gap). That passed our check. Against 9 measured levels in insulators, which are less surely assigned, HSE06 gave a value for 7, and was 0.54 eV off on average (8% of the insulator's calculated gap), mostly too low. That missed our marks, but beat predicting no change between like cases. Against 36 measured valence offsets at insulators, HSE06 was 0.73 eV off on average (36% of their size), mostly too low. That missed our marks, but beat predicting no change between like cases. HSE06's isotropic hyperfine couplings were a median of 22% from 9 measured ones. That missed our marks, but beat predicting no change between like cases. This stack's HSE06 barrier for holes from Si into amorphous SiO₂, as a mean over its interfaces, is 0.91 eV (20%) under the median of 4 laboratories' measurements. This stack's HSE06 barrier for electrons from the valence edge of Si into amorphous SiO₂, as a mean over its interfaces, is 0.33 eV (8%) under the median of 2 laboratories' measurements. A 4×4 k-mesh moved r²SCAN's formation energies of seven defects by up to 0.03 eV (about 1%) in a stack on Si that is 12 Å wide, and a Si vacancy's by 0.18 eV (about 5%) in one of 11 Å. The search for forms had one round unless the method says two, and it can miss a lower one, above all in a glass. After one round, a harder search put some charge over 0.1 eV lower in r²SCAN in 18 of 70 random defects, by 0.55 eV on average (19% of those formation energies) and up to 1.3. After two, a third round did so in 8 of 50 others, by 0.47 eV on average (23% of those formation energies) and up to 1.0. A state with fewer than two unpaired electrons had our DFT code's light search for lower electronic states, and its standard one lowered none of 180 such states. In 139 defects, VASP's r²SCAN levels on the same structures differed by 0.02 eV on average (0.8% of the first layer's HSE06 gap).", "notes": ["The clean stack has this site as it stands, so the formation energies are only those of charging or reshaping it.", "None of the other charges that were tried gave HSE06 a deep level in that range. This cell can't show a shallow level.", "The defect may have further levels in its own layer's wider gap, since a charge whose orbital lies in the bands of Si can't be kept on it here."], "conventions": "Edges, levels and orbitals count from each functional's own valence edge of Si, where that layer comes nearest to the defect. A formation energy has the Fermi level there. Atoms keep their numbers in the clean stack. The near atoms' places count from the defect's centre, with z across the layers. Each is at its periodic image nearest that, so a bond may cross the cell's edge. An IAO charge is an atom's charge in our DFT code's intrinsic atomic orbitals.", "the_site_in_the_clean_stack_in_HSE06": {"atoms": [{"atom": "Si130", "bonds_angstrom": ["O 1.624", "O 1.632", "O 1.633", "O 1.640"], "bond_angles_degrees": [100.7, 102.3, 102.3, 104.0, 124.5, 125.3], "iao_charge": 1.81}]}, "band_edges_eV": {"HSE06": {"Si": {"valence": 0.0, "conduction": 1.13}, "amorphous SiO₂": {"valence": -3.54, "conduction": 3.93}}, "HISS": {"Si": {"valence": 0.0, "conduction": 1.41}, "amorphous SiO₂": {"valence": -4.02, "conduction": 4.52}}, "TASK": {"Si": {"valence": 0.0, "conduction": 1.0}, "amorphous SiO₂": {"valence": -3.31, "conduction": 5.19}}, "r²SCAN": {"Si": {"valence": 0.0, "conduction": 0.76}, "amorphous SiO₂": {"valence": -2.96, "conduction": 3.41}}, "G₀W₀ from HSE06, in the bulk crystal, on HSE06's scale, with no like correction to the defect's levels": {"known_error": "G₀W₀'s edges aren't shown to be better than the hybrids'. It has no vertex terms or vibrations, its gap of Si is 1.41 eV, or 26% over the 1.12 measured at room temperature, and a start from r²SCAN made seven crystals' gaps 6 to 15% narrower.", "Si": {"valence": -0.55, "conduction": 0.86}}}, "lowest held charges as the Fermi level rises through the gap of Si": {"HSE06": ["0"], "HISS": ["0"], "TASK": ["0"], "r²SCAN": ["0"]}, "charge_states": [{"charge": "0", "formation_energy_eV": {"HSE06": 0.0, "HISS": 0.0, "r²SCAN": 0.0}, "in_HSE06": {"net_spin_moment_mu_B": 0, "atoms": [{"atom": "Si130", "bonds_angstrom": {"O202": 1.624, "O163": 1.632, "O175": 1.633, "O224": 1.64}, "bond_angles_degrees": [100.7, 102.3, 102.3, 104.0, 124.5, 125.3], "iao_charge": 1.81, "iao_charge_in_the_clean_stack": 1.81}], "largest_move_of_a_host_atom_angstrom": {"within 5 Å": 0.02, "beyond": 0.0}, "included_correction_for_periodic_images_eV": 0.0, "near_atoms_angstrom": {"Si130": [0.0, 0.0, 0.0], "O202": [1.08, -1.11, -0.49], "O163": [0.32, 1.59, 0.17], "O175": [-1.12, -0.06, -1.19], "O224": [-0.26, -0.42, 1.56], "Si139": [-0.87, 2.44, 0.91], "Si159": [0.62, -2.67, -0.57], "O210": [-2.27, 1.65, 0.76], "O220": [-0.75, -2.88, 0.29], "Si133": [0.71, -0.79, 2.81], "H123": [1.76, 0.67, -2.34], "Si142": [-1.99, 0.92, -2.16], "O225": [2.19, -0.11, 2.66], "O207": [-1.43, 2.43, -2.19], "O204": [-0.49, 2.67, 2.47], "O166": [0.2, -3.13, -2.03], "Si150": [-3.65, 1.08, 0.12]}}, "change of HSE06's formation energy in a cell of twice the area, eV": 0.0}], "charges_tried_and_not_held": {"HSE06": {"−1": "an electron lay in the stack's own empty states, wholly or in part"}, "r²SCAN": {"−1": "an electron lay in the stack's own empty states, wholly or in part"}}, "run_times": ["r²SCAN relaxation in our DFT code (231 atoms): 48 s on 16 vCPUs (AMD EPYC).", "search of the defect's forms with the learned potential PET-MAD, 2 runs (231 atoms): 185 to 281 s each on 16 vCPUs (AMD EPYC).", "r²SCAN single point with a search for lower states in our DFT code (231 atoms): 91 s on 16 vCPUs (AMD EPYC).", "r²SCAN rough single points on the proposed forms in our DFT code, 2 runs (231 atoms): 24 to 94 s each on 16 vCPUs (AMD EPYC 9755, Intel Xeon 6975P-C).", "r²SCAN relaxation in our DFT code, 4 runs (231 atoms): 9 to 19 s each on one H100.", "relaxations with a learned potential, and not DFT, 2 runs (231 atoms): 6 to 7 s each on one shared H100.", "r²SCAN single point with a search for lower states in our DFT code (231 atoms): 10 s on one H100.", "HSE06 relaxation in our DFT code (231 atoms): 241 s on 16 vCPUs (AMD EPYC).", "HSE06 single point with a search for lower states in our DFT code, 2 runs (231 atoms): 35 to 36 s each on one H100.", "HSE06 relaxation in our DFT code, 3 runs (231 to 462 atoms): 14 to 39 s each on one H100.", "HISS single point with a search for lower states in our DFT code, 2 runs (231 atoms): 43 to 59 s each on one H100.", "TASK single point with a search for lower states in our DFT code (231 atoms): 11 s on one H100.", "TASK single point with a search for lower states in our DFT code (231 atoms): 85 s on 16 vCPUs (AMD EPYC).", "HSE06 relaxation in our DFT code (462 atoms): 34 s on one H200."]}